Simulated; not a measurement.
{"step": "CCN* → CN* + C*", "face": "tetragonal MoSi₂(112)", "about": "Part of a survey of atoms and small clusters of C, B, Si and P, some with N or O, which a precursor or co-reactant might leave in the thermal atomic layer deposition of MoSi2 on itself. The slab was cut from the crystal at rev-vdW-DF2's lattice (a = 3.215, c = 7.867 Å), and is 8.3 Å thick, with its lowest 57% of atoms held and Si outermost. In rev-vdW-DF2 it had the lowest surface energy of 19 endings of 9 low-index faces that aren't polar, each in its smallest cell, at chemical potentials midway between those of the film's equilibria with its two neighbouring solids. In rev-vdW-DF2's tests of this slab with Cl, CO and an adatom, a finer k-mesh than the energies' moved an energy of adsorption by up to 0.02 eV (1.8%), a wider cell (where the site was the same) by 0.03 eV (2.3%), and more held layers by 0.09 eV (7.4%), where the percentages are of those energies' mean size. Its outer atoms shift off their symmetric places, in patterns that lie within 0.02 eV a cell of one another. The film is taken to be this form of the crystal, though it may grow in another, or be amorphous.", "method": "Plane-wave PAW DFT in our DFT code. rev-vdW-DF2 made the structures and vibrations, from starts that learned potentials proposed, and r²SCAN+rVV10, optB88-vdW and RPBE are single points on those structures. optB88-vdW is close kin to rev-vdW-DF2, so their agreement shows little, and RPBE has no dispersion, so it binds large fragments too weakly. A star marks what is adsorbed. Each fragment is alone in its cell on a clean face, where a film that grows is crowded and rough. Energies are electronic, with no zero-point energy unless they say so. The slab is Mo24Si60, with its lowest 48 atoms held, in a cell of 1.24 nm² by 25 Å, with a dipole correction. Its k-mesh is 2×2 shifted for structures and 3×3 for energies, which are extrapolated from a Gaussian smearing of 0.2 eV. Each energy had a search for lower electronic states. rev-vdW-DF2's also tested for a magnet, and the other methods have spin only where it found one. Wavenumbers are with the slab held still, so by the reduced mass the stretch of a bond to one of its atoms is too low, by up to about half where that atom is much the lighter. Reactants and products are each at their lowest found, and apart, from runs that aren't among those timed here. Atoms count as bonded within 1.22 times the sum of their covalent radii plus 0.1 Å, and hollows of different stacking aren't told apart.", "search": "The learned potential PET-MAD began 18 scans and 40 guesses with the bonds half made, and refined the lowest, which it also tried at 24 other places. Another learned potential climbed from 32 copies of the lowest tops. DFT tried 2 of the lowest paths, and a lower one may exist. Moves between sites and conformers are taken to be faster than the step. One calculator jumped between all these structures, which is the likely cause of any warning on its trajectory's energy.", "known_errors": ["Against 15 barriers of small molecules on Ru, Rh, Ir and NiAl, derived from measurements (three are those of functionals that match molecular beams, one of them RPBE), the mean absolute error was 0.41 eV (46% of the mean size) in rev-vdW-DF2, 0.50 (55%) in r²SCAN+rVV10, 0.35 (39%) in optB88-vdW and 0.16 (18%) in RPBE. On average rev-vdW-DF2 put the 7 from the gas 0.56 eV (77%) too low, the 5 splittings on the surface 0.29 eV (31%) too low and the 3 recombinations 0.28 eV (22%) too high. In rev-vdW-DF2, 29 differences between them of over 0.2 eV (0.87 on average) were 58% off, and 86% had the right sign. So rev-vdW-DF2 missed our pass mark (0.2 eV and 25%, with differences under 50% off and 85% right in sign). RPBE met it. Trends between faces are barely tested. No measured case had a halogen, a precursor or a large ligand, or was on Mo or a silicide.", "No measured case had B, Si, P, a bare cluster or a C–C scission, and the error in an energy of formation grows with each atom.", "A random 162 steps were searched again on PET-MAD alone, about three times as hard and from another seed. In rev-vdW-DF2 its top was over 0.1 eV lower (about 14% of a typical barrier) in 24, and that much higher in 11. Only 10 of the lower ones were converged saddles that lead to the products, and those were at most 0.5 eV lower.", "As a test of the program alone, VASP made r²SCAN+rVV10 single points on the same structures for 1099 steps of smaller fragments without spin. Its barriers differed from our DFT code's by a mean 0.004 eV (0.6% of their mean size), and by at most 0.03."], "outcome": "The top is a saddle that was converged on DFT's forces, with a negative curvature along its mode. DFT relaxations from its two sides gave the structures before and after it. Those could stop at 0.05 eV/Å, so either may be a shelf and no true minimum.", "top_above_the_reactants_eV": {"rev-vdW-DF2": 1.85, "r²SCAN+rVV10": 2.01, "optB88-vdW": 1.73, "RPBE": 1.82, "range": "0.28 eV, 15% of their mean size (0.28 eV without RPBE)"}, "reaction_energy_eV": {"rev-vdW-DF2": 1.03, "r²SCAN+rVV10": 1.13, "optB88-vdW": 0.87, "RPBE": 0.81, "range": "0.32 eV, 33% of their mean size (0.26 eV without RPBE)", "signs": "agree"}, "rates": {"about": "By transition-state theory, at kT/h over the highest in free energy of the top and the two sides, with no tunnelling, diffusion or count of equivalent paths. Where two fragments meet, a constant is per site, and is to be multiplied by both coverages. The adsorbate's atoms vibrate harmonically on a rigid slab, with imaginary modes and those under 50 cm⁻¹ raised to that, which understates the entropy of what is loosely bound.", "°C": [200, 300, 400], "forward": {"rev-vdW-DF2_zero_point_change_to_the_top_eV": -0.07, "rev-vdW-DF2_prefactor_over_the_top_at_300_°C_per_s": "1.8e+13", "log10_rate_constant_per_s": {"rev-vdW-DF2": [-5.8, -2.4, -0.1], "r²SCAN+rVV10": [-7.5, -3.8, -1.2], "optB88-vdW": [-4.5, -1.4, 0.9], "RPBE": [-5.5, -2.2, 0.2], "range": [3.0, 2.4, 2.1], "range_without_RPBE": [3.0, 2.4, 2.1]}}, "backward": {"rev-vdW-DF2_zero_point_change_to_the_top_eV": -0.03, "rev-vdW-DF2_prefactor_over_the_top_at_300_°C_per_s": "8.5e+11", "log10_rate_constant_per_s": {"rev-vdW-DF2": [3.5, 5.0, 6.0], "r²SCAN+rVV10": [2.8, 4.4, 5.5], "optB88-vdW": [3.1, 4.7, 5.7], "RPBE": [1.5, 3.3, 4.6], "range": [2.0, 1.7, 1.4], "range_without_RPBE": [0.7, 0.6, 0.5]}}}, "in_rev-vdW-DF2": {"apart": {"CCN*": "C to 1 Mo and 2 Si; C to 1 Mo and 1 Si; N to 1 Si", "C*": "C to 1 Mo and 2 Si", "CN*": "C to 1 Si"}, "along_the_path": {"before": {"eV_against_the_top_on_the_structures_mesh": -1.84, "parting_C1–C2_Å": 1.37, "bonded": "C to 1 Mo and 2 Si; C to 1 Mo and 1 Si; N to 1 Si"}, "top": {"eV_against_the_top_on_the_structures_mesh": 0.0, "parting_C1–C2_Å": 2.12, "bonded": "C to 1 Mo and 2 Si; N to 1 Si"}, "after": {"eV_against_the_top_on_the_structures_mesh": -0.52, "parting_C1–C2_Å": 4.17, "bonded": "C to 1 Mo and 2 Si; N to 1 Si"}}, "at_the_top": {"bonds_to_the_slab_Å": {"C1–Si(s)": [1.82, 1.84], "C1–Mo(s)": [2.18], "N3–Si(s)": [1.8]}, "own_bonds_Å": {"C2–N3": 1.21}, "bader_charge_e": -2.59, "bader_charges_e": {"C1": -1.77, "C2": 0.84, "N3": -1.66}, "work_function_eV": {"clean": 4.58, "with_it": 5.07}, "d_band_centre_of_the_bonded_atoms_when_clean_eV": -0.28, "largest_move_of_a_slab_atom_Å": 0.59, "wavenumbers_cm-1": "270i 112 268 278 405 458 514 733 1774", "structure_Å": "C1 0.00 0.00 0.58; C2 -0.94 -1.03 2.17; N3 -1.58 -1.99 1.82; Mo(s) 0.02 -1.25 -1.21; Si(s) -0.96 1.22 -0.37; Si(s) 1.78 0.23 0.17; Si(s) -1.77 -2.52 0.11"}}, "doubts": ["Some of these results are doubtful; see the notes after them."], "notes_on_the_results": {"doubts": ["C* moves distant atoms of the slab by up to 0.43 Å, so its energy may include a change of the face itself."]}, "run_times": ["a search for a fragment's poses with the learned potential PET-MAD (87 atoms): 644 s on 16 vCPUs (Intel Xeon).", "a search for a step's saddles with the learned potential PET-MAD (87 atoms): 1,184 s on 16 vCPUs (AMD EPYC).", "rev-vdW-DF2 search for a saddle and its ends in our DFT code, with the learned potential PET-MAD choosing the steps (87 atoms): 1,470 s on 16 vCPUs (Intel Xeon).", "rev-vdW-DF2 relaxation of a slab in our DFT code (84 atoms): 23 s on 16 vCPUs (AMD EPYC).", "rev-vdW-DF2 single point on a slab in our DFT code, with a search for lower electronic states, 3 runs (84 to 87 atoms): 16 to 436 s each on 16 vCPUs (AMD EPYC, Intel Xeon).", "r²SCAN+rVV10 single point on a slab in our DFT code, with a search for lower electronic states, 2 runs (84 to 87 atoms): 92 to 237 s each on 16 vCPUs (AMD EPYC).", "optB88-vdW single point on a slab in our DFT code, with a search for lower electronic states, 2 runs (84 to 87 atoms): 29 to 35 s each on 16 vCPUs (AMD EPYC).", "RPBE single point on a slab in our DFT code, with a search for lower electronic states, 2 runs (84 to 87 atoms): 29 to 41 s each on 16 vCPUs (AMD EPYC).", "searches for saddles and their ends with a learned potential, and not DFT (87 atoms): 24 s on one shared H100.", "rev-vdW-DF2 force constants of an adsorbate by finite differences in our DFT code (87 atoms): 307 s on 16 vCPUs (Intel Xeon)."]}